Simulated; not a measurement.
{"formula": "Hf4AlSnN2", "space_group": "P-6m2", "property": "plasma frequency and Fermi velocity", "method": {"name": "r²SCAN", "program": "The DFT code and BoltzTraP2 26.3.1", "known_error": "In our tests on 28 metals, its plasma frequencies missed the measured ones by 13% in the median and were mostly too high, most of all in the magnets Fe and FeSn, at 1.7 and 2.6 times the measured."}, "notes": ["BoltzTraP2 interpolated the bands from 132 irreducible k-points. The sums over the Fermi surface are at 300 K, without spin–orbit coupling. The plasma frequency is Drude's, unscreened. All electrons are taken to have one mean free path λ, which isn't calculated. Correlations that make electrons heavier are left out."], "values": {"plasma_frequency_eV": 4.53, "rms_fermi_velocity_1e5_m_per_s": 6.29, "resistivity_times_mean_free_path_1e-16_ohm_m2": 16.0, "lowest_plasma_frequency_eV": 3.04, "highest_plasma_frequency_eV": 5.12, "resistivity_times_mean_free_path_along_best_axis_1e-16_ohm_m2": 13.4, "resistivity_times_mean_free_path_along_worst_axis_1e-16_ohm_m2": 26.4}, "structure": {"cell": {"a": 3.212, "c": 14.4}, "sites": [["Hf", "2g", 0, 0, 0.3346], ["Hf", "2h", "1/3", "2/3", 0.1579], ["Al", "1a", 0, 0, 0], ["Sn", "1d", "1/3", "2/3", 0.5], ["N", "2i", "2/3", "1/3", 0.2453]], "relaxed_in": "r²SCAN", "starting_structure": "a calculated one from the Open Quantum Materials Database"}, "ground_state": {"method": "r²SCAN", "program": "dft", "energy_above_hull_meV_per_atom": 69, "magnetic_order": "none"}, "notes_on_the_results": {"notes": ["The plasma frequency is 5.12 eV in the ab plane and 3.04 along c, with a root mean square of 4.53. On their own k-mesh, these sums have 0.32 states per eV and atom at the Fermi level.", "The resistivity times λ is 13.4 × 10⁻¹⁶ Ω m² in the ab plane and 26.4 along c, with a harmonic mean of 16.0."]}, "run_times": {"this_property": ["r²SCAN single point with band energies, 2 runs (8 atoms, 432 k-points): 25 s (bands at 81 k-points) and 32 s (bands at 132 k-points) on 4 vCPUs (AMD EPYC).", "r²SCAN single point with band energies (8 atoms, 432 k-points, bands at 320 k-points): 18 s on 16 vCPUs (AMD EPYC).", "BoltzTraP2, band interpolation and Boltzmann transport, 2 runs (8 atoms, 6 bands): 6 s (81 irreducible k-points) and 7 s (132 irreducible k-points) on 4 vCPUs (AMD EPYC).", "Together these used 9.5 vCPU-minutes."]}}